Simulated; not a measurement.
{"formula": "Zr2GaC", "space_group": "P6_3/mmc", "property": "electric field gradients and quadrupole couplings", "method": {"name": "r²SCAN", "program": "dft", "known_error": "In our tests on 74 crystals, 83 quadrupole couplings of various elements lay typically 10% from the measured ones, and within 25% four times in five, though small ones can be far off."}, "notes": ["The gradients are for atoms at rest. Vzz is the tensor's principal value of largest size. A coupling is the size of eQVzz/h, for the isotope's tabulated quadrupole moment Q (Stone, IAEA, INDC(NDS)-0833, 2021)."], "caution": "Some of these results are doubtful; see the notes after them.", "values": {"sites": {"Zr": {"Vzz_1e21_V_per_m2": 2.96, "asymmetry": 0.0, "isotope": "91Zr", "quadrupole_coupling_size_MHz": 12.6, "highest_NQR_line_MHz": 3.78}, "Ga": {"Vzz_1e21_V_per_m2": -17.4, "asymmetry": 0.0, "Vzz_axis": "along c", "isotope": "69Ga", "quadrupole_coupling_size_MHz": 71.8, "highest_NQR_line_MHz": 35.9}, "C": {"Vzz_1e21_V_per_m2": 0.2, "asymmetry": 0.0}}}, "structure": {"cell": {"a": 3.332, "c": 14.15}, "sites": [["Zr", "4f", "1/3", "2/3", 0.5894], ["Ga", "2c", "1/3", "2/3", 0.25], ["C", "2a", 0, 0, 0]], "relaxed_in": "r²SCAN", "starting_structure": "a calculated one, made by putting other elements into a structure from the Materials Project or the Crystallography Open Database and relaxing it with the learned potential PET-OMat"}, "ground_state": {"method": "r²SCAN", "program": "dft", "energy_above_hull_meV_per_atom": 38, "magnetic_order": "none"}, "notes_on_the_results": {"notes": ["By Löwdin's projections, Ga's p orbital along the axis of Vzz holds 1.08 electrons, and the two across it 0.63 each on average. These counts move charge from anions to cations, so they compare only between sites with like neighbours, and to about 0.03 electron. In our tests such counts followed large changes of a gradient, but not always those of about 10%.", "At Zr and C, a coarser mesh of k-points may change the gradient by up to a quarter, or by 0.04 × 10²¹ V/m² where it is small."]}, "run_times": {"this_property": ["r²SCAN single point with electric field gradients (8 atoms, 3,750 k-points): 11 s on 16 vCPUs (AMD EPYC).", "r²SCAN single point with electric field gradients (8 atoms, 1,805 k-points): 16 s on 4 vCPUs (AMD EPYC).", "r²SCAN single point (8 atoms, 900 k-points): 16 s on 4 vCPUs (AMD EPYC).", "Together these used 5.1 vCPU-minutes."]}}